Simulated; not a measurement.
{"formula": "Ce2AsON", "space_group": "P3m1", "property": "spin–orbit splittings at the band edges", "method": {"name": "r²SCAN with spin–orbit coupling", "program": "dft", "known_error": "In our tests on 11 semiconductors with no atom heavier than tellurium, r²SCAN's split-off energies were typically 5% under the measured ones (in Carrier and Wei, arXiv:cond-mat/0403409), while its gaps are usually too narrow, and its spin splittings have had only one test against measurement (Sakano et al., arXiv:1205.3005)."}, "notes": ["The bands, and so the gap, were made self-consistent with spin–orbit coupling, with no atom moved."], "values": {"r²SCAN_gap_without_the_coupling_eV": 0.53, "r²SCAN_gap_with_the_coupling_eV": 0.49, "valence_top_at": "A", "conduction_bottom_at": "Γ", "valence_spin_splitting_meV": 0, "valence_spin_splitting_coefficient_α_eV_Å": "under 0.05", "conduction_spin_splitting_meV": 0, "conduction_spin_splitting_coefficient_α_eV_Å": "under 0.05"}, "structure": {"cell": {"a": 3.939, "c": 6.884}, "sites": [["Ce", "1a", 0, 0, 0], ["Ce", "1b", "1/3", "2/3", 0.4242], ["As", "1c", "2/3", "1/3", 0.7096], ["O", "1a", 0, 0, 0.3422], ["N", "1b", "1/3", "2/3", 0.0954]], "relaxed_in": "r²SCAN", "starting_structure": "a calculated one, made by putting other elements into a structure from the Materials Project or the Crystallography Open Database and relaxing it with the learned potential PET-OMat"}, "ground_state": {"method": "r²SCAN", "program": "dft", "energy_above_hull_meV_per_atom": 0, "magnetic_order": "none"}, "notes_on_the_results": {"notes": ["Without the coupling, neither edge is a threefold level that lies clear of the other bands, so no split-off energy is given.", "Spins at the valence edge: the band's two branches lie within 1 meV of each other. Near A they have no splitting that is linear in k, or one with a coefficient under 0.05 eV Å. The fit gives about 0.026, which is too small to be resolved here.", "Spins at the conduction edge: the band's two branches lie within 1 meV of each other. Near Γ they have no splitting that is linear in k, or one with a coefficient under 0.05 eV Å. The fit gives about 0.036, which is too small to be resolved here.", "The remaining notes are on the crystal's structure and ground state.", "At its size, the gap in r²SCAN is typically 20 to 40% too narrow, by our tests, and can be under half the real one."]}, "run_times": {"this_property": ["r²SCAN+SOC single point with band energies (5 atoms, 196 k-points, with a search for the band edges over many further k-points): 8 s on 16 vCPUs (AMD EPYC)."]}}